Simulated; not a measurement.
{"material": "W3NiB3", "space_group": "Cmcm (63)", "method": "Plane-wave PAW DFT in our DFT code, on a perfect, fully ordered crystal, which may really be disordered, or stable only at another pressure or temperature. The main method, r²SCAN, relaxed it at 0 K within its space group, and searched its primitive cell for a lower electronic or magnetic state. Its Fermi surface is in r²SCAN, PBEsol, LAK (the meta-GGA of Lebeda, Aschebrock and Kümmel), HSE06 and r²SCAN with spin–orbit coupling, all from that structure and any moments, with no further search. Spin–orbit coupling is left out unless it's named. The interpolated bands were cut into sheets at a row of energies, for a thermal mean at 295 K, and Chambers's formula was summed over the electrons' semiclassical orbits on them, without magnetic breakdown. Except in any section on phonons, the scattering isn't calculated. Every state is assumed to have either the same mean free path λ or the same relaxation time, whose size then cancels from the weak-field Hall coefficient. In r²SCAN, PBEsol, LAK and r²SCAN with spin–orbit coupling the sheets are the program's coarser ones, since the run with the usual ones failed. The Hall tensors for assumed scattering in r²SCAN, PBEsol, LAK and r²SCAN with spin–orbit coupling, at 295 K, and any bands' parts of them, come instead from further runs, in which our own code summed the weak-field limit of Chambers's formula over the sheets' triangles, with no orbits. Those sheets were cut at the usual accuracy, though in PBEsol, LAK and r²SCAN with spin–orbit coupling without the program's optional refinement.", "definitions": "The Hall tensor R is that of E = (R B) × J, and is negative for electrons. Its mean is a third of its trace. The Hall density is 1/|eR|, from that mean, and counts the carriers only for a single round pocket. ρλ is the resistivity times an equal path, and its mean is that of the mean conductivity. The Hall mobility is the size of the mean R over the mean resistivity, so in an anisotropic metal it mixes directions. It's left out where the anisotropy is extreme, or puts it above the mobility for every choice of axes. The ballistic conductance is per area of the named plane. x lies along a, y in the plane of a and b, and z at right angles to both.", "tests": "Our tests, as shares of a Hall tensor's largest component (or of 0.5e-10 m³/C, if that is more), for assumed scattering: in the main method, finer meshes and sheets moved about 4,000 metals' tensors at 0 K by a median 0.3%, about one in 100 by over 10%, and the worst by 56%. Our own sum over the triangles stands in for the orbits where the usual sheets failed, where ρλ differs over tenfold between directions, or where the tensors at 0 and 295 K lie very far apart. In PBEsol, VASP with BoltzTraP2 repeated 131 cells of up to 8 atoms within a median 2.5% for equal paths and 5% for equal times, though a tenth were over about 20% off, and the worst 73%. The finer settings moved the mean transverse magnetoresistance at 100 T nm by a median 0.3% of itself and up to 20%, where it's over 0.001%. HSE06's k-mesh is twice as coarse as the others', and neither it nor the phonons' meshes were tested.", "lab_check": "Our Hall coefficients missed their lab check, which was fixed beforehand for equal paths. In 15 nonmagnetic compounds at room temperature, two of them silicides and none an aluminide, the main method's differed from the measured ones by a median 59%, with one sign wrong, and 5 of 14 elements' signs were wrong too. For equal times the compounds' differed by 57%, with no sign wrong. With the phonons' own scattering they differed by 39%, with no sign wrong, in the 14 that gave a value. Most of the measurements are of films or were read off figures, and three doubtful ones were left out. Other studies of three of our worst misses, which we looked for only afterwards, differ from those used by up to tenfold and lie nearer to ours, so these figures may overstate our errors up to twofold.", "doubts": ["Some of these results are doubtful; see the notes after them."], "with_the_phonons'_scattering": "Its phonons weren't calculated, so its stability is unchecked too.", "Hall_coefficient_at_295_K_for_assumed_scattering_1e-10_m3_C": {"r²SCAN": {"equal_mean_free_paths": {"field along a": -3.55, "field along b": -0.993, "field along c": -2.04, "mean": -2.2}, "equal_relaxation_times": {"field along a": -3.49, "field along b": -2.07, "field along c": -3.98, "mean": -3.18}}, "PBEsol": {"equal_mean_free_paths": {"field along a": -3.35, "field along b": -0.782, "field along c": -2.05, "mean": -2.06}, "equal_relaxation_times": {"field along a": -3.37, "field along b": -2.01, "field along c": -3.91, "mean": -3.1}}, "LAK": {"equal_mean_free_paths": {"field along a": -3.93, "field along b": -1.3, "field along c": -2.32, "mean": -2.52}, "equal_relaxation_times": {"field along a": -3.6, "field along b": -2.1, "field along c": -4.09, "mean": -3.27}}, "HSE06": {"equal_mean_free_paths": {"field along a": -4.03, "field along b": -1.2, "field along c": -2.16, "mean": -2.46}, "equal_relaxation_times": {"field along a": -3.92, "field along b": -2.17, "field along c": -4.19, "mean": -3.43}}, "r²SCAN with spin–orbit coupling": {"equal_mean_free_paths": {"field along a": -3.97, "field along b": -0.09, "field along c": -3.42, "mean": -2.5}, "equal_relaxation_times": {"field along a": -3.52, "field along b": -1.3, "field along c": -4.42, "mean": -3.08}}}, "its_mean_for_equal_paths": {"sign": "All 5 methods with a value have it negative, though they share that assumption.", "range_across_methods_1e-10_m3_C": 0.46, "as_percent_of_their_mean_size": 20.0}, "from_that_mean": {"r²SCAN": {"sign": "as of electrons", "Hall_density_1e22_per_cm3": 2.84, "Hall_density_per_atom": 0.292, "Hall_mobility_for_each_nm_of_path_cm2_V_s": 1.5}, "PBEsol": {"sign": "as of electrons", "Hall_density_1e22_per_cm3": 3.03, "Hall_density_per_atom": 0.311, "Hall_mobility_for_each_nm_of_path_cm2_V_s": 1.42}, "LAK": {"sign": "as of electrons", "Hall_density_1e22_per_cm3": 2.48, "Hall_density_per_atom": 0.255, "Hall_mobility_for_each_nm_of_path_cm2_V_s": 1.71}, "HSE06": {"sign": "as of electrons", "Hall_density_1e22_per_cm3": 2.54, "Hall_density_per_atom": 0.26, "Hall_mobility_for_each_nm_of_path_cm2_V_s": 1.65}, "r²SCAN with spin–orbit coupling": {"sign": "as of electrons", "Hall_density_1e22_per_cm3": 2.5, "Hall_density_per_atom": 0.257, "Hall_mobility_for_each_nm_of_path_cm2_V_s": 1.57}}, "by_band_in_r²SCAN_for_equal_paths": {"about": "The bands near the Fermi level, upwards in energy, but for those with next to no part. Two that a screw axis sticks together on a face of the zone count as one.", "bands": [{"percent_of_the_conductivity": 76.8, "part_of_the_mean_Hall_coefficient_1e-10_m3_C": -0.479}, {"percent_of_the_conductivity": 23.1, "part_of_the_mean_Hall_coefficient_1e-10_m3_C": -1.66}, {"percent_of_the_conductivity": 0.1, "part_of_the_mean_Hall_coefficient_1e-10_m3_C": -0.056}]}, "magnetoresistance": {"about": "The rise of the resistivity in a field, in % and to no finer than 0.001, for equal paths. It depends only on the field times the path. A mean is over fields and currents along x, y and z. These values have no lab check.", "transverse_mean": {"r²SCAN": {"100 T nm": 1.6, "1000 T nm": 38.0}, "PBEsol": {"100 T nm": 1.6, "1000 T nm": 38.0}, "LAK": {"100 T nm": 1.5, "1000 T nm": 37.0}, "HSE06": {"100 T nm": 1.3, "1000 T nm": 35.0}, "r²SCAN with spin–orbit coupling": {"100 T nm": 1.6, "1000 T nm": 43.0}}, "longitudinal_mean": {"r²SCAN": {"100 T nm": 0.67, "1000 T nm": 15.0}, "PBEsol": {"100 T nm": 0.69, "1000 T nm": 15.0}, "LAK": {"100 T nm": 0.64, "1000 T nm": 14.0}, "HSE06": {"100 T nm": 0.53, "1000 T nm": 13.0}, "r²SCAN with spin–orbit coupling": {"100 T nm": 0.41, "1000 T nm": 11.0}}, "in_r²SCAN_at_100_T_nm": {"field along x": {"current along x": 0.78, "current along y": 1.4, "current along z": 1.4}, "field along y": {"current along x": 1.3, "current along y": 0.57, "current along z": 1.2}, "field along z": {"current along x": 1.8, "current along y": 2.5, "current along z": 0.66}}}, "Fermi_surface": {"r²SCAN": {"rho_lambda_1e-16_ohm_m2": {"along a": 16.0, "along b": 13.0, "along c": 15.1, "mean": 14.6}, "mean_speed_1e5_m_s": 5.28, "ballistic_conductance_1e15_S_m2": {"(001)": 0.475, "(100)": 0.477, "(010)": 0.537, "(110)": 0.49, "(101)": 0.478, "(011)": 0.539, "(111)": 0.493}}, "PBEsol": {"rho_lambda_1e-16_ohm_m2": {"along a": 15.8, "along b": 13.1, "along c": 15.0, "mean": 14.5}, "mean_speed_1e5_m_s": 5.0, "ballistic_conductance_1e15_S_m2": {"(001)": 0.479, "(100)": 0.483, "(010)": 0.535, "(110)": 0.494, "(101)": 0.484, "(011)": 0.539, "(111)": 0.497}}, "LAK": {"rho_lambda_1e-16_ohm_m2": {"along a": 16.2, "along b": 13.1, "along c": 15.2, "mean": 14.7}, "mean_speed_1e5_m_s": 5.44, "ballistic_conductance_1e15_S_m2": {"(001)": 0.472, "(100)": 0.471, "(010)": 0.533, "(110)": 0.485, "(101)": 0.473, "(011)": 0.536, "(111)": 0.488}}, "HSE06": {"rho_lambda_1e-16_ohm_m2": {"along a": 16.7, "along b": 13.2, "along c": 15.2, "mean": 14.9}, "mean_speed_1e5_m_s": 6.44, "ballistic_conductance_1e15_S_m2": {"(001)": 0.466, "(100)": 0.459, "(010)": 0.527, "(110)": 0.472, "(101)": 0.461, "(011)": 0.532, "(111)": 0.477}}, "r²SCAN with spin–orbit coupling": {"rho_lambda_1e-16_ohm_m2": {"along a": 16.4, "along b": 14.1, "along c": 17.5, "mean": 15.9}, "mean_speed_1e5_m_s": 4.89, "ballistic_conductance_1e15_S_m2": {"(001)": 0.42, "(100)": 0.458, "(010)": 0.494, "(110)": 0.465, "(101)": 0.454, "(011)": 0.488, "(111)": 0.464}}}, "at_0_K": {"Hall_coefficient_1e-10_m3_C": {"r²SCAN": {"equal_mean_free_paths": {"field along a": -3.63, "field along b": -1.14, "field along c": -0.977, "mean": -1.92}, "equal_relaxation_times": {"field along a": -3.62, "field along b": -2.12, "field along c": -3.95, "mean": -3.23}}}, "largest_change_of_a_component_with_finer_meshes_and_sheets_in_r²SCAN": {"equal_mean_free_paths": {"1e-10_m3_C": 0.002, "percent_of_the_largest_component": 0.1}, "equal_relaxation_times": {"1e-10_m3_C": 0.007, "percent_of_the_largest_component": 0.2}}}, "copper_calculated_likewise": {"Hall_coefficient_at_295_K_1e-10_m3_C": {"with_the_phonons'_scattering": {"r²SCAN": -0.399, "PBEsol": -0.389, "RPBE": -0.477}, "equal_mean_free_paths": {"r²SCAN": -0.357, "PBEsol": -0.358, "LAK": -0.35, "HSE06": -0.375}, "equal_relaxation_times": {"r²SCAN": -0.452, "PBEsol": -0.453, "LAK": -0.444, "HSE06": -0.472}}, "transverse_magnetoresistance_at_100_T_nm_percent": {"r²SCAN": 0.027, "PBEsol": 0.027, "LAK": 0.027, "HSE06": 0.028}}, "structure_in_r²SCAN": {"conventional_cell": {"lengths_A": [3.19, 8.3997, 10.7295], "angles_deg": [90.0, 90.0, 90.0]}, "primitive_vectors_A": [[1.595, -4.1999, 0.0], [1.595, 4.1999, 0.0], [0.0, 0.0, 10.7295]], "fractional_sites": [["W", 0.9981, 0.0019, 0.25], ["W", 0.0019, 0.9981, 0.75], ["W", 0.712, 0.288, 0.1081], ["W", 0.288, 0.712, 0.6081], ["W", 0.712, 0.288, 0.3919], ["W", 0.288, 0.712, 0.8919], ["Ni", 0.0, 0.0, 0.0], ["Ni", 0.0, 0.0, 0.5], ["B", 0.2914, 0.7086, 0.25], ["B", 0.7086, 0.2914, 0.75], ["B", 0.5878, 0.4122, 0.6037], ["B", 0.4122, 0.5878, 0.1037], ["B", 0.5878, 0.4122, 0.8963], ["B", 0.4122, 0.5878, 0.3963]]}, "notes_on_the_results": {"doubts": ["In HSE06 the program warned of a possible lower state, with a gap or unpaired spins, though true metals can get that warning too. None was searched for."]}, "run_times": ["r²SCAN relaxation of the crystal, with a search for lower electronic states, in our DFT code (14 atoms): 423 s on 32 vCPUs (Intel Xeon).", "r²SCAN Fermi sheets at 295 K, with their orbits in a magnetic field, in our DFT code, in which at least one calculation stopped for want of memory: 112 s on 16 vCPUs (AMD EPYC 9R45).", "r²SCAN Fermi sheets at 295 K, with their orbits in a magnetic field, in our DFT code (14 atoms): 171 s on 16 vCPUs (Intel Xeon).", "r²SCAN Fermi sheets at 0 K, with their orbits in a magnetic field, in our DFT code, 2 runs (14 atoms): 57 to 179 s each on 16 vCPUs (AMD EPYC 9755, Intel Xeon).", "PBEsol Fermi sheets at 295 K, with their orbits in a magnetic field, in our DFT code, in which at least one calculation stopped for want of memory: 168 s on 16 vCPUs (AMD EPYC).", "PBEsol Fermi sheets at 295 K, with their orbits in a magnetic field, in our DFT code (14 atoms): 77 s on 16 vCPUs (AMD EPYC 9755).", "LAK Fermi sheets at 295 K, with their orbits in a magnetic field, in our DFT code, in which at least one calculation stopped for want of memory: 224 s on 16 vCPUs (Intel Xeon).", "LAK Fermi sheets at 295 K, with their orbits in a magnetic field, in our DFT code (14 atoms): 68 s on 16 vCPUs (Intel Xeon).", "HSE06 Fermi sheets at 295 K, with their orbits in a magnetic field, in our DFT code (14 atoms): 837 s on 16 vCPUs (AMD EPYC 9755).", "r²SCAN with spin–orbit coupling Fermi sheets at 295 K, with their orbits in a magnetic field, in our DFT code, in which at least one calculation stopped for want of memory: 489 s on 16 vCPUs (Intel Xeon).", "r²SCAN with spin–orbit coupling Fermi sheets at 295 K, with their orbits in a magnetic field, in our DFT code (14 atoms): 204 s on 16 vCPUs (Intel Xeon).", "r²SCAN Fermi sheets at 295 K, for the sum over their triangles, in our DFT code (14 atoms): 624 s on 16 vCPUs (Intel Xeon).", "PBEsol Fermi sheets at 295 K, for the sum over their triangles, in our DFT code (14 atoms): 46 s on 16 vCPUs (AMD EPYC).", "LAK Fermi sheets at 295 K, for the sum over their triangles, in our DFT code (14 atoms): 98 s on 16 vCPUs (AMD EPYC).", "r²SCAN with spin–orbit coupling Fermi sheets at 295 K, for the sum over their triangles, in our DFT code (14 atoms): 322 s on 16 vCPUs (AMD EPYC)."]}